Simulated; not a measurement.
{"formula": "TiSn2Se6", "space_group": "C2/m", "property": "orbital make-up of the electronic states", "method": {"name": "r²SCAN+rVV10, with Löwdin's projections of the states", "program": "our DFT code", "known_error": "In our tests on 61 crystals, our DFT code and VASP agreed within 0.05 eV on a centre and 1 point on a share nine times in ten, but another choice of orbitals often changes a share by 10 to 60% of itself, and typically moves a centre by 0.1 eV, or by 0.3 for an early metal's d and 0.7 for a metal's p."}, "notes": ["Our DFT code projects the states on free atoms' orbitals, made orthogonal by Löwdin's method, and our own script averages over energy, so counts and shares are approximate.", "A shell's centre is the mean energy of the middle 80% of its filled states, over all its element's atoms, and its marks are the means around their 10% and 90% points. Its count includes its share of the bonds, so a formally empty shell has one too.", "Energies are from the valence-band top, and states are counted down to −17 eV. A shell may have gaps between its marks, so its centre is a mean and needn't be a level. Weight in a distant band can pull a mark far out, and the centre too.", "The shares of the highest filled and the lowest empty state are means over any states that are degenerate with them. Those within 0.3 eV can differ, since a flatter band nearby can outweigh that state.", "The rest of the states lies in shells that aren't named, such as most elements' outer s, or in no orbital, as between the atoms. Most metals' empty p shells aren't projected on, so their neighbours' counts and shares take in part of that weight.", "These states are calculated without spin–orbit coupling, which would split Se 4p and Sn 5p."], "caution": "The crystal's structure or ground state is in some doubt; see the notes after the results.", "values": {"filled_shells": {"Ti 3d": {"electrons_per_atom": 2.5, "centre_eV": -2.47, "lower_mark_eV": null, "upper_mark_eV": -1.0}, "Sn 5s": {"electrons_per_atom": 1.2, "centre_eV": -7.87, "lower_mark_eV": -13.7, "upper_mark_eV": -5.6}, "Sn 5p": {"electrons_per_atom": 2.1, "centre_eV": null, "lower_mark_eV": null, "upper_mark_eV": -2.1}, "Se 4p": {"electrons_per_atom": 4.5, "centre_eV": -2.35, "lower_mark_eV": -5.1, "upper_mark_eV": -0.7}}, "shares_within_0.3_eV_of_the_valence_band_top_percent": {"Se 4p": 95, "Ti 3d": 2, "Sn 5p": 1, "the rest": 2}, "shares_within_0.3_eV_of_the_conduction_band_bottom_percent": {"Ti 3d": 39, "Se 4p": 32, "Sn 5s": 22, "Sn 5p": 3, "the rest": 4}, "shares_of_the_highest_filled_state_percent": {"Se 4p": 98, "the rest": 2}, "shares_of_the_lowest_empty_state_percent": {"Se 4p": 38, "Sn 5s": 27, "Ti 3d": 27, "Sn 5p": 4, "the rest": 5}}, "structure": {"cell": {"a": 16.615, "b": 3.737, "c": 7.603, "beta": 103.9}, "sites": [["Ti", "2a", 0, 0, 0], ["Sn", "4i", 0.3343, 0, 0.6704], ["Se", "4i", 0.1618, 0, 0.0748], ["Se", "4i", 0.1647, 0, 0.5826], ["Se", "4i", 0.4969, 0, 0.2339]], "relaxed_in": "r²SCAN+rVV10", "starting_structure": "a calculated one from the Alexandria database"}, "ground_state": {"method": "r²SCAN+rVV10", "program": "our DFT code", "energy_above_hull_meV_per_atom": 53, "magnetic_order": "none"}, "notes_on_the_results": {"notes": ["Part of Sn 5p lies far down, among the s bands, which pull its lower mark down to −13.1 eV, and can pull its centre too, which comes out at −5.63 eV, so neither is given as a value.", "Part of Ti 3d lies far down, among the s bands, which pull its lower mark down to −6.6 eV, so that isn't given as a value.", "The remaining notes are on the crystal's structure and ground state.", "In r²SCAN+rVV10, a gap as narrow as this crystal's is often half the real one, or less."]}, "run_times": {"this_property": ["Our DFT code, r²SCAN+rVV10 single point with density of states (9 atoms, 256 k-points, 1,800-point k-mesh for the density of states): 48 s on 16 vCPUs (AMD EPYC)."]}}